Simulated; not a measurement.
{"formula": "Ca2MnTaO6", "space_group": "P-1", "property": "band gap", "method": {"name": "HSE06, without phonons or spin–orbit coupling, but for the values that name the coupling", "program": "dft", "known_error": "In our tests on 44 magnetic insulators of 3d metals, HSE06 missed the measured gap, mostly an edge of absorption, by 0.7 eV on average, and was usually too wide."}, "notes": ["Whether the gap is direct is judged in the zone of the magnetic cell, which is twice as large as the crystal's primitive cell and folds its bands.", "Excitations within a partly filled d shell can absorb light far below this gap.", "That is with the moments along c, and is only an estimate, since a magnet's band edges may be other states in the two methods.", "The remaining notes are on the crystal's structure and ground state.", "r²SCAN+U can choose the wrong magnetic order, or give one to a crystal that really has none."], "caution": "The crystal's structure or ground state is in some doubt; see the notes after the results.", "structure": {"cell": {"a": 5.353, "b": 5.389, "c": 5.55, "alpha": 118.53, "beta": 118.52, "gamma": 90.16}, "sites": [["Ca", "2i", 0.2661, 0.7628, 0.5287], ["Mn", "1a", 0, 0, 0], ["Ta", "1e", 0.5, 0.5, 0], ["O", "2i", 0.1503, 0.2376, 0.8934], ["O", "2i", 0.2997, 0.8091, 0.0065], ["O", "2i", 0.3189, 0.3214, 0.5299]], "relaxed_in": "r²SCAN+U (U = 1.7 eV on Mn)", "starting_structure": "a calculated one from the Alexandria database"}, "values": {"band_gap_eV": 3.09, "gap_type": "direct", "least_direct_gap_eV": 3.09, "band_gap_with_spin_orbit_eV": 3.09, "sizes_of_the_largest_moments_within_atomic_spheres_μB": {"Mn": 3.29}}, "ground_state": {"method": "r²SCAN+U", "program": "dft", "energy_above_hull_meV_per_atom": 21, "band_gap_eV": 1.59, "band_gap_with_spin_orbit_eV": 1.59, "magnetic_order": "antiferromagnetic"}, "notes_on_the_results": {"notes": ["Spin–orbit coupling doesn't change the gap in r²SCAN+U on this structure, and so is taken not to change HSE06's.", "The remaining notes are on the crystal's structure and ground state.", "The crystal lies 21 meV per atom above another structure of this formula, one built by analogy with a form of Ca₂CrTaO₆, in space group P-1 too but with its atoms arranged differently.", "Another structure of this formula, one from the Materials Project in space group P2_1/m, lies 7 meV per atom below the crystal.", "In rougher runs, whose k-points may differ, another magnetic order lies only 0.2 meV per Mn above the one that is given, and has a gap in r²SCAN+U that is about 0.7 eV narrower."]}, "run_times": {"this_property": ["HSE06 single point (20 atoms, 32 k-points, spin-polarised): 40 s on 16 vCPUs (AMD EPYC)."]}}